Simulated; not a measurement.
{"reaction": "[Y(SO₄)(H₂O)₇]⁺ ⇌ [Y(SO₄)(OH)(H₂O)₆] + H⁺", "what": "Loss of a proton from Y(III) with 1 × sulfate, at a net charge of +1", "ligand": {"name": "sulfate", "as_a_neutral_molecule": "H₂SO₄", "SMILES_without_its_movable_protons,_and_with_its_donors_numbered": "[O-:1]S([O-:2])(=[O:3])=[O:4]"}, "about": "An equilibrium in water at 25 °C and infinite dilution, of the sort that decides what wet etches, cleans and polishes dissolve and keep in solution. A complex here has one central atom, and is given in its lowest form found, with whatever number of bound waters that has. Ions and ligands are crossed to fill series, so many of these species would really precipitate, polymerise or react further, or form too slowly to be seen, and none of that is considered.", "series": ["Loss of a proton from M(III) with 1 × sulfate, at a net charge of +1", "Loss of a proton from Y(III) with 1 × L, at a net charge of +1", "Loss of a proton from Y(III) with n × sulfate, at a net charge of +3 − 2n", "Loss of a proton from Y(III) with 1 × sulfate, at a net charge of q"], "method": {"solvent": "There are two models of the water, both inside a continuum. The fuller one gives each solute 12 explicit outer waters, beyond any that are bound to its centre. The other has no outer waters. The continuum has no hydrogen bonds, and hydrates small or highly charged ions too weakly, so without outer waters a reaction that neutralises charge is often too favourable by many powers of ten.", "structures": "The learned potential OrbMol-v2, with a cheap continuum and corrections from DFT, searched the number of bound waters, the donors, the protons' places, the shape and the conformation. The lowest forms were then relaxed in B3LYP-D4 by PySCF, in C-PCM water with SMD's radii, with def2-SVP on H to F, def2-TZVP on heavier atoms (less the main groups' f functions), and diffuse functions on N, chalcogens and halogens. They were ranked by their free energy in ωB97M-V, the main method, less 8 kJ/mol for each bound water, which is our estimate of its gain from outer waters. The lowest was given outer waters, as were any close second and any likely form with one or two more bound waters, which may last only among outer ones. The lowest of those was then taken, by that method and the potential's vibrations, or by DFT's own where those were in doubt. It's used in every method. The model with no outer waters uses the form from which that cluster was begun, which needn't be its own lowest. Except under its clusters, a species is described below as it is with no outer waters.", "outer_waters": "The learned potential searched about 250 arrangements of the outer waters on that form, and B3LYP-D4 relaxed the whole of the likeliest cluster in which the solute keeps its protons and ligands. Its vibrations are from one-sided differences of DFT's forces, less the potential's estimate of their anharmonic error. A solute X has the chemical potential of X(H₂O)₁₂, less that of (H₂O)₁₂ at a twelfth of the liquid's concentration. One minimum so stands for the liquid's many arrangements. Bound waters may come off as it relaxes, which leaves more than 12 outer ones, and those further ones are subtracted at water's own chemical potential. The solute's conformation isn't searched again among the waters, so it may keep an inner hydrogen bond that they would really open. A free ligand, or an ion with only water's ligands, usually has the mean of two or three independent searches. Any CCSD(T) value with outer waters is ωB97M-V's, plus what CCSD(T) changes in the reaction without them, in which each proton is for this counted as H₃O⁺ less H₂O. There is none if a species has another form among the waters.", "free_energies": "All methods share the terms for nuclear motion: a rigid rotor with B3LYP-D4's unscaled harmonic vibrations, from differences of its forces, with Grimme's free-rotor entropy for modes under about 100 cm⁻¹. Small imaginary wavenumbers, which waters' nearly free turns often give, count as real. The terms include the spin's multiplicity and the symmetry number, which for a complex and its clusters is that of its donors on the nearest ideal polyhedron, halved if it's chiral and its ligand isn't. A linear complex has the whole molecule's, if that is larger. Other forms, conformers and orbital degeneracy aren't counted. Solutes are at 1 mol/L, and water is the pure liquid.", "energies": "Final energies are single points by PySCF, in the def2-TZVPD basis with density fitting, in SMD's continuum of water at 25 °C, with SMD18's radii for Br and I and at least 2 Å for each metal. Elements past Kr have def2's scalar-relativistic core potentials, and there is no other relativity, no spin–orbit coupling and no counterpoise correction. The second continuum is C-PCM, with 1.2 times the van der Waals radii (1.32 Å for H, and at least 2.4 Å for metals) and no surface tensions. The values in a vacuum are on the same structures. There most ions with two or more negative charges don't bind their last electrons, which only the basis holds in. CCSD(T) is a composite estimate of its basis limit in a vacuum, with ωB97M-V's solvation energy added: Hartree–Fock in quadruple zeta, MP2's correlation extrapolated from triple and quadruple zeta (both by PySCF), and Psi4's DLPNO-CCSD(T) less its local MP2 in triple zeta, with its normal cut-offs, but for a tight one on pairs and looser ones on triples. The bases are jun-cc-pV(n+d)Z for H, B to F and Al to Cl, cc-pwCVnZ for the d block, and aug-cc-pwCVnZ less its highest diffuse shell for the heavier p block, with core potentials from Cu on. The d block's outer cores and the heavier p block's d shells are correlated, and other cores are frozen. On 14 small reactions of ours, the local approximation was 0.014 eV (0.6% of their mean size) from canonical CCSD(T) on average, and at most 0.04 eV (3%), and bound every complex a little too weakly.", "water": "With outer waters, a water molecule's chemical potential is the step from (H₂O)₁₂ to (H₂O)₁₃, by the means of about 16 searches of each. Without them, it's that of one molecule in the continuum, at 55.34 mol/L.", "protons": "With outer waters, the proton's chemical potential is calculated, as the step from (H₂O)₁₂ to H⁺(H₂O)₁₂. Without them it isn't calculated: its hydration free energy is −1112.5 kJ/mol, which Tissandier and colleagues derived from measurements (as given by Kelly, Cramer and Truhlar, J. Phys. Chem. B 111, 408).", "properties": "Charges, spins and Wiberg's bond orders are of ωB97M-V's orbitals in SMD, in intrinsic atomic orbitals that are built on the free atoms' Hartree–Fock orbitals. The frontier levels are that calculation's too, where the lowest empty one is often a diffuse state, and the dipole is about the centre of mass.", "tests": "Of 464 species that were searched again with twice the starts, 13 came out over 14 kJ/mol lower with outer waters, which is 2.5 powers of ten in a constant, and 13 as much higher. The largest fall was 25 kJ/mol. Of 925 searches of outer waters on ions that had several, 1 ended over 25 kJ/mol above their middle one, or the lower of two. Such a stray is left out, but wouldn't be noticed in a complex with a ligand, which nearly always has only one. In 189 reactions with no outer waters, ωB97M-V/def2-QZVPPD was 2.9 kJ/mol from the main method on average (4.2% of their free energies' mean size). In 189 reactions with no outer waters, ωB97M-V by Psi4 was 0.9 kJ/mol from the main method on average (1.3% of their free energies' mean size).", "runs": "The runs below include those on rival forms, whose warnings needn't apply to the forms that are used."}, "results": [{"model": "with 12 outer waters", "equation": "[Y(SO₄)(H₂O)₇]⁺ ⇌ [Y(SO₄)(OH)(H₂O)₆] + H⁺", "known_error": "Against 183 pKa values of complexes and oxoacids that were measured, or follow from measured constants, ωB97M-V's values with 12 outer waters were 1.6 powers of ten off on average (26% of their mean size), with a mean error of −0.3. The other methods' average misses were: PBE0-D3(BJ) 2.2, r²SCAN-D4 2.6, CCSD(T) 2.1 (on 81). Between like-charged cases that differ only in the ion or the ligand, the 1548 changes were off by 55% of their measured mean size, and 90% of the 1221 of a power of ten or more had the right sign. Within one oxidation state, the 563 changes were off by 80% of their measured mean size, and 85% of the 362 of a power of ten or more had the right sign. The check of ωB97M-V, whose marks were 2 powers of ten, 50% and 85%, was missed. For the 50 with this case's charges, the mean error was −0.1, with a standard deviation of 2.5. Too few have this ion or this ligand to give an error for those.", "scatter": "Independent searches of one solute's outer waters scatter by about 6 kJ/mol, which here is a standard deviation of about 1.4 in the value.", "pKa": {"ωB97M-V": 6.2, "PBE0-D3(BJ)": 5.3, "r²SCAN-D4": 4.4, "CCSD(T)": 6.3}, "agreement": "The 4 methods agree in sign, and span 1.9, or 31% of ωB97M-V's value. They share the structures and the model of the water, whose errors aren't in that spread."}, {"model": "with no outer waters", "equation": "[Y(SO₄)(H₂O)₇]⁺ ⇌ [Y(SO₄)(OH)(H₂O)₆] + H⁺", "known_error": "Against 184 pKa values of complexes and oxoacids that were measured, or follow from measured constants, ωB97M-V's values with no outer waters were 3.7 powers of ten off on average (61% of their mean size), with a mean error of −1.6. The other methods' average misses were: PBE0-D3(BJ) 3.7, r²SCAN-D4 3.6, LC-ωPBE-D3(BJ) 3.8, CCSD(T) 4.3 (on 98). Between like-charged cases that differ only in the ion or the ligand, the 1583 changes were off by 91% of their measured mean size, and 87% of the 1256 of a power of ten or more had the right sign. Within one oxidation state, the 564 changes were off by 118% of their measured mean size, and 85% of the 363 of a power of ten or more had the right sign. The check of ωB97M-V, whose marks were 2 powers of ten, 50% and 85%, was missed. For the 50 with this case's charges, the mean error was −2.6, with a standard deviation of 3.1. Too few have this ion or this ligand to give an error for those.", "pKa": {"ωB97M-V": 8.3, "PBE0-D3(BJ)": 10.8, "r²SCAN-D4": 9.3, "LC-ωPBE-D3(BJ)": 11.3, "CCSD(T)": 10.0}, "agreement": "The 5 methods agree in sign, and span 3.0, or 36% of ωB97M-V's value. They share the structures and the model of the water, whose errors aren't in that spread.", "in_another_continuum": {"ωB97M-V in C-PCM": 4.7}}], "free_energy's_parts_kJ_per_mol": {"ωB97M-V energy in a vacuum": 885.5, "ωB97M-V SMD solvation": 323.0, "the protons' cited hydration": -1112.5, "B3LYP-D4 nuclear motion, with spin and symmetry": -48.8, "total with no outer waters": 47.2, "ωB97M-V change to the model with outer waters": -12.0, "total with 12 outer waters": 35.2}, "species": [{"species": "[Y(SO₄)(H₂O)₇]⁺", "spin": "singlet", "coordination_number": 8, "shape": "square antiprismatic", "bonds_to_the_centre": [{"donor": "sulfuryl O of SO₄", "B3LYP-D4_lengths_Å": [2.291], "ωB97M-V_bond_orders": [0.45]}, {"donor": "H₂O", "B3LYP-D4_lengths_Å": [2.398, 2.399, 2.408, 2.411, 2.414, 2.421, 2.443], "ωB97M-V_bond_orders": [0.33, 0.32, 0.31, 0.3, 0.31, 0.3, 0.29]}], "ωB97M-V_charges_e": {"Y": 1.46, "SO₄": -1.52, "H₂O, on average": 0.15}, "most_positive_proton": {"on": "O", "ωB97M-V_charge_e": 0.434, "B3LYP-D4_bond_length_Å": 0.971}, "ωB97M-V_levels_eV": {"highest filled": -9.959, "lowest empty": 0.363}, "ωB97M-V_dipole_D": 36.44, "ωB97M-V_SMD_solvation_energy_kJ_per_mol": -660.2, "CCSD_T1_diagnostic": 0.0131, "B3LYP-D4_zero_point_energy_kJ_per_mol": 490.2, "symmetry_number": 1, "searched": {"relaxations by the learned potential": 220, "constitutions ranked by DFT": 32, "forms that DFT began to relax": 9}, "other_forms": [{"form": "[Y(SO₄)(H₂O)₈]⁺", "spin": "singlet", "shape": "tricapped trigonal prismatic", "donors": {"sulfuryl O of SO₄": 1, "H₂O": 8}, "free_energy_above_it_with_no_outer_waters_kJ_per_mol": {"ωB97M-V": 11.2, "PBE0-D3(BJ)": 18.5, "r²SCAN-D4": 10.4, "LC-ωPBE-D3(BJ)": 19.1}}, {"form": "[Y(SO₄)(H₂O)₆]⁺", "spin": "singlet", "shape": "square antiprismatic", "donors": {"sulfuryl O of SO₄": 2, "H₂O": 6}, "free_energy_above_it_with_no_outer_waters_kJ_per_mol": {"ωB97M-V": -1.8, "PBE0-D3(BJ)": -0.3, "r²SCAN-D4": 1.3, "LC-ωPBE-D3(BJ)": -3.3}}], "B3LYP-D4_harmonic_wavenumbers_cm⁻¹": "18 36 44 60 70 78 91 104 112 118 122 138 143 145 147 160 165 174 182 185 210 231 241 252 255 272 275 286 295 300 307 319 321 326 344 352 431 447 463 465 479 488 514 538 572 578 591 614 861 907 947 991 1049 1143 1548 1564 1569 1571 1584 1590 1607 3181 3226 3753 3754 3755 3758 3758 3804 3808 3829 3834 3834 3834 3838", "B3LYP-D4_atoms_Å": "Y 0.000 0.000 0.000; O 0.202 -0.725 2.164; S 0.177 -2.065 2.872; O 1.234 -2.913 2.255; O 0.421 -1.863 4.300; O -1.161 -2.668 2.627; O 2.368 0.366 0.292; O -1.863 -1.467 0.352; O -0.451 -0.816 -2.234; O 0.591 1.893 -1.427; O -2.026 1.148 -0.625; O 1.152 -2.086 -0.270; O 0.010 1.917 1.458; H 0.387 2.751 1.137; H -0.894 -0.192 -2.832; H 0.060 2.032 -2.228; H 2.741 1.262 0.264; H -2.833 0.798 -0.213; H -1.737 -2.021 1.171; H 0.720 -2.753 -0.826; H -2.070 2.112 -0.521; H 1.516 1.940 -1.716; H 0.400 1.762 2.333; H -2.089 -2.078 -0.366; H 1.284 -2.518 0.621; H 0.302 -1.167 -2.738; H 2.988 -0.198 -0.198", "forms_compared_with_outer_waters": {"about": "Each is from its own search, and as DFT left it. Their free energies are by ωB97M-V and the learned potential's vibrations, and are unsure by about 10 kJ/mol. ", "forms": [{"form": "[Y(SO₄)(H₂O)₇]⁺", "spin": "singlet", "shape": "square antiprismatic", "donors": {"sulfuryl O of SO₄": 1, "H₂O": 7}, "free_energy_kJ_per_mol": 0}, {"form": "[Y(SO₄)(H₂O)₈]⁺", "spin": "singlet", "shape": "tricapped trigonal prismatic", "donors": {"sulfuryl O of SO₄": 1, "H₂O": 8}, "free_energy_kJ_per_mol": 15}]}, "its_clusters_with_outer_waters": [{"hydrogen_bonds_given_to_the_outer_waters": 11, "hydrogen_bonds_taken_from_them": 10, "ωB97M-V_charge_on_them_e": 0.33, "B3LYP-D4_bonds_to_the_centre_Å": {"sulfuryl O of SO₄": [2.278], "H₂O": [2.38, 2.4, 2.427, 2.447, 2.462, 2.463, 2.467]}, "ωB97M-V_chemical_potential_less_that_with_no_outer_waters_kJ_per_mol": -19.2}], "the_first_cluster's_B3LYP-D4_atoms_Å": "Y 0.000 0.000 0.000; O 0.103 -0.945 2.071; S 0.024 -2.243 2.811; O 1.190 -3.073 2.411; O 0.041 -1.942 4.251; O -1.236 -2.929 2.418; O 2.306 0.227 0.543; O -1.950 -1.378 0.242; O -0.248 -0.554 -2.386; O 0.969 1.913 -1.220; O -1.962 1.265 -0.787; O 0.994 -2.203 -0.386; O -0.183 1.740 1.682; H 0.451 2.494 1.517; H -0.447 0.252 -2.912; H 0.408 2.170 -1.984; H 2.907 0.389 -0.215; H -2.713 0.659 -0.894; H -1.843 -2.061 0.942; H 0.428 -2.940 -0.767; H -2.274 1.954 -0.138; H 1.839 1.652 -1.607; H -0.022 1.431 2.606; H -2.245 -1.831 -0.581; H 1.335 -2.566 0.456; H 0.600 -0.917 -2.736; H 2.755 -0.416 1.144; O 3.391 -1.473 2.357; H 4.223 -1.948 2.212; H 2.683 -2.159 2.429; O 1.515 3.661 0.934; H 2.372 3.393 1.350; H 1.485 3.208 0.066; O -1.165 -5.293 1.035; H -1.202 -4.474 1.586; H -2.051 -5.679 1.094; O -2.307 -2.364 -2.285; H -3.036 -2.281 -2.917; H -1.631 -1.692 -2.537; O 0.325 0.889 4.292; H 0.139 -0.073 4.380; H -0.048 1.309 5.081; O 3.352 0.795 -1.928; H 3.137 -0.060 -2.371; H 4.182 1.117 -2.308; O 2.277 -1.571 -2.725; H 2.586 -2.298 -3.286; H 2.058 -1.965 -1.849; O 3.793 2.913 2.276; H 3.553 2.144 2.858; H 4.493 2.578 1.695; O -0.441 -4.204 -1.375; H -1.214 -3.734 -1.755; H -0.772 -4.643 -0.554; O -0.939 1.996 -3.203; H -1.590 1.945 -2.469; H -1.337 2.528 -3.908; O -2.579 2.961 1.191; H -1.721 2.636 1.557; H -2.440 3.904 1.010; O 3.101 0.845 3.922; H 2.133 0.895 4.090; H 3.227 0.003 3.435"}, {"species": "[Y(SO₄)(OH)(H₂O)₆]", "spin": "singlet", "coordination_number": 8, "shape": "dodecahedral", "bonds_to_the_centre": [{"donor": "sulfuryl O of SO₄", "B3LYP-D4_lengths_Å": [2.343], "ωB97M-V_bond_orders": [0.39]}, {"donor": "OH", "B3LYP-D4_lengths_Å": [2.178], "ωB97M-V_bond_orders": [0.67]}, {"donor": "H₂O", "B3LYP-D4_lengths_Å": [2.425, 2.431, 2.441, 2.445, 2.466, 2.522], "ωB97M-V_bond_orders": [0.29, 0.29, 0.29, 0.29, 0.27, 0.25]}], "ωB97M-V_charges_e": {"Y": 1.37, "SO₄": -1.56, "H₂O, on average": 0.13, "OH": -0.6}, "most_positive_proton": {"on": "O", "ωB97M-V_charge_e": 0.431, "B3LYP-D4_bond_length_Å": 0.97}, "ωB97M-V_levels_eV": {"highest filled": -9.863, "lowest empty": 0.48}, "ωB97M-V_dipole_D": 21.52, "ωB97M-V_SMD_solvation_energy_kJ_per_mol": -337.1, "CCSD_T1_diagnostic": 0.0132, "B3LYP-D4_zero_point_energy_kJ_per_mol": 458.0, "symmetry_number": 1, "searched": {"relaxations by the learned potential": 220, "constitutions ranked by DFT": 31, "forms that DFT began to relax": 9}, "other_forms": [{"form": "[Y(SO₄)(OH)(H₂O)₄]", "spin": "singlet", "shape": "pentagonal bipyramidal", "donors": {"sulfuryl O of SO₄": 2, "OH": 1, "H₂O": 4}, "free_energy_above_it_with_no_outer_waters_kJ_per_mol": {"ωB97M-V": -1.1, "PBE0-D3(BJ)": -3.4, "r²SCAN-D4": 3.8, "LC-ωPBE-D3(BJ)": -8.5}}, {"form": "[Y(SO₄)(OH)(H₂O)₅]", "spin": "singlet", "shape": "pentagonal bipyramidal", "donors": {"sulfuryl O of SO₄": 1, "H₂O": 5, "OH": 1}, "free_energy_above_it_with_no_outer_waters_kJ_per_mol": {"ωB97M-V": 13.0, "PBE0-D3(BJ)": 10.2, "r²SCAN-D4": 14.9, "LC-ωPBE-D3(BJ)": 8.3}}], "B3LYP-D4_harmonic_wavenumbers_cm⁻¹": "9 40 50 70 80 95 103 112 123 132 135 140 152 155 161 165 173 176 193 206 220 226 243 249 266 267 279 283 308 315 334 351 358 371 408 428 435 444 464 468 477 487 517 528 580 583 609 867 900 952 995 1045 1131 1552 1556 1560 1567 1587 1593 3233 3249 3747 3754 3757 3760 3813 3814 3830 3830 3833 3836 3840", "B3LYP-D4_atoms_Å": "Y 0.000 0.000 0.000; O 0.807 -2.199 0.049; S 2.145 -2.868 0.266; O 2.637 -2.460 1.611; O 1.985 -4.323 0.179; O 3.073 -2.364 -0.784; O -1.858 -1.670 -0.345; O 1.642 0.015 1.811; O 0.338 2.148 0.129; O 2.116 0.098 -1.214; O -0.407 -0.080 -2.389; O -2.184 1.115 -0.260; O -1.100 -0.363 2.138; H -2.086 2.042 0.014; H -1.397 -2.520 -0.444; H -1.810 -1.024 2.148; H 2.337 0.684 1.713; H -1.259 0.237 -2.727; H 1.234 2.494 0.238; H 2.727 0.778 -0.893; H 0.273 0.352 -2.930; H -0.503 -0.601 2.865; H 2.111 -0.862 1.859; H -2.400 -1.576 -1.143; H 2.601 -0.768 -1.134; H -2.935 0.771 0.249", "forms_compared_with_outer_waters": {"about": "Each is from its own search, and as DFT left it. Their free energies are by ωB97M-V and the learned potential's vibrations, and are unsure by about 10 kJ/mol. ", "forms": [{"form": "[Y(SO₄)(OH)(H₂O)₆]", "spin": "singlet", "shape": "dodecahedral", "donors": {"sulfuryl O of SO₄": 1, "H₂O": 6, "OH": 1}, "free_energy_kJ_per_mol": 0}, {"form": "[Y(SO₄)(OH)(H₂O)₄]", "spin": "singlet", "shape": "capped trigonal prismatic", "donors": {"sulfuryl O of SO₄": 2, "OH": 1, "H₂O": 4}, "free_energy_kJ_per_mol": 28}]}, "its_clusters_with_outer_waters": [{"hydrogen_bonds_given_to_the_outer_waters": 7, "hydrogen_bonds_taken_from_them": 7, "ωB97M-V_charge_on_them_e": 0.06, "B3LYP-D4_bonds_to_the_centre_Å": {"sulfuryl O of SO₄": [2.296], "OH": [2.245], "H₂O": [2.369, 2.385, 2.459, 2.469, 2.509, 2.559]}, "ωB97M-V_chemical_potential_less_that_with_no_outer_waters_kJ_per_mol": -38.2}], "the_first_cluster's_B3LYP-D4_atoms_Å": "Y 0.000 0.000 0.000; O 0.541 -2.151 -0.591; S 1.669 -3.128 -0.698; O 2.324 -3.230 0.633; O 1.122 -4.425 -1.127; O 2.641 -2.595 -1.693; O -2.080 -1.351 -0.628; O 2.001 -0.522 1.330; O 0.732 2.049 0.552; O 2.005 0.121 -1.504; O -0.720 0.842 -2.095; O -2.049 1.244 0.593; O -0.750 -0.909 2.073; H -1.928 2.220 0.548; H -1.868 -2.301 -0.794; H -1.716 -1.086 2.119; H 2.016 -0.279 2.287; H -1.390 1.557 -2.211; H 1.662 2.254 0.387; H 2.720 0.656 -1.128; H -0.863 0.156 -2.803; H -0.320 -1.776 2.290; H 2.248 -1.469 1.278; H -2.478 -1.027 -1.451; H 2.391 -0.774 -1.637; H -2.462 1.055 1.449; O -1.133 3.768 0.050; H -1.116 4.531 0.645; H -0.299 3.221 0.235; O -3.383 -1.645 1.742; H -4.205 -1.176 1.947; H -3.172 -1.453 0.799; O 1.915 0.275 3.947; H 2.730 0.665 4.296; H 1.304 1.042 3.764; O -2.351 3.033 -2.290; H -1.984 3.429 -1.465; H -3.283 2.856 -2.090; O -2.129 -4.193 1.799; H -2.671 -3.382 1.890; H -1.249 -3.935 2.152; O -0.958 -1.084 -3.952; H -1.568 -1.822 -3.721; H -0.068 -1.501 -4.037; O -1.704 -4.133 -0.926; H -0.738 -4.280 -1.016; H -1.892 -4.240 0.040; O 1.574 -2.183 -4.214; H 1.561 -3.032 -4.681; H 1.971 -2.382 -3.334; O -2.656 -3.227 -3.372; H -3.586 -2.967 -3.292; H -2.418 -3.588 -2.489; O 0.341 2.311 3.175; H -0.601 2.139 3.323; H 0.469 2.223 2.181; O 0.393 -3.312 2.657; H 1.127 -3.363 2.005; H 0.792 -3.028 3.515; O 1.296 -2.211 4.985; H 2.115 -2.550 5.377; H 1.516 -1.299 4.678"}], "run_times": ["a search by a learned potential (OrbMol-v2, with a cheap continuum), with single points and forces by B3LYP-D4 in C-PCM water in PySCF, 2 runs (29 to 30 atoms): 820 to 1,173 s each on 16 vCPUs (AMD EPYC, Intel Xeon).", "relaxation of the likeliest forms by B3LYP-D4 in C-PCM water, in PySCF, 2 runs (29 to 30 atoms): 1,428 to 1,531 s each on 16 vCPUs (AMD EPYC).", "a search by a learned potential (OrbMol-v2, with a cheap continuum), with single points by B3LYP-D4 in C-PCM water in PySCF (3 atoms): 18 s on 8 vCPUs (AMD EPYC).", "relaxation of the likeliest forms by B3LYP-D4 in C-PCM water, in PySCF (3 atoms): 17 s on 4 vCPUs (AMD EPYC).", "vibrations by B3LYP-D4 in C-PCM water, in PySCF (3 atoms): 5 s on 4 vCPUs (AMD EPYC).", "def2-TZVPD single points in PySCF, in four functionals in SMD water, and in ωB97M-V also in C-PCM and a vacuum, 5 runs (3 to 24 atoms): 11 to 1,199 s each on 4 vCPUs (AMD EPYC).", "def2-TZVPD single points in PySCF, in four functionals in SMD water, and in ωB97M-V also in C-PCM and a vacuum, 4 runs (26 to 30 atoms): 581 to 797 s each on 8 vCPUs (AMD EPYC).", "vibrations by B3LYP-D4 in C-PCM water, in PySCF, 6 runs (20 to 30 atoms): 609 to 2,284 s each on 16 vCPUs (AMD EPYC, Intel Xeon).", "a search of outer waters by a learned potential (OrbMol-v2, with a cheap continuum), 5 runs (56 to 66 atoms): 887 to 1,626 s each on 32 vCPUs (AMD EPYC, Intel Xeon).", "relaxation with outer waters by B3LYP-D4 in C-PCM water, in PySCF, 4 runs (62 to 66 atoms): 776 to 1,380 s each on 32 vCPUs (AMD EPYC).", "def2-TZVPD single points in PySCF, in three functionals in SMD water, 5 runs (56 to 66 atoms): 883 to 1,944 s each on 32 vCPUs (AMD EPYC, Intel Xeon).", "vibrations with outer waters by B3LYP-D4 in C-PCM water, in PySCF, 8 runs (62 to 63 atoms): 2,550 to 9,348 s each on 32 vCPUs (AMD EPYC, Intel Xeon).", "a search for forms with more bound waters by a learned potential (OrbMol-v2, with a cheap continuum), with single points by B3LYP-D4 in C-PCM water in PySCF (29 atoms): 89 s on 8 vCPUs (Intel Xeon).", "relaxation with outer waters by B3LYP-D4 in C-PCM water, in PySCF (56 atoms): 1,275 s on 16 vCPUs (Intel Xeon)."]}